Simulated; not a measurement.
{"formula": "Dy2ZrS5", "space_group": "Pnma", "property": "elastic stiffness", "method": {"name": "r²SCAN, from the stresses under strains of about 1% with the atoms relaxed, at 0 K", "program": "our DFT code", "known_error": "In our tests of r²SCAN on semiconductors and insulators without moments, the bulk modulus was typically 6% from the measured one (167 crystals), and the shear modulus 4%, mostly too high (57)."}, "notes": ["The constants are the independent ones, in Voigt's notation, with x along a and y in the plane of a and b.", "The first three moduli are a polycrystal's, as Hill's means of Reuss's and Voigt's bounds, and they give the sound speeds and the Debye temperature. The hydrostatic bulk modulus is a single crystal's, in the limit of zero pressure. The minimum conductivity is Cahill's estimate of what vibrations alone would carry in the same solid fully disordered, at high temperature, and isn't the crystal's.", "An elastically stable crystal can still have unstable vibrations.", "With 4f held in the core, any softening from those electrons' order or their response to a strain is left out. In our tests on 19 such crystals of trivalent lanthanides, eight of them elements, the bulk modulus was typically 4% from the measured one.", "The remaining notes are on the crystal's structure and ground state.", "Dy is calculated as trivalent, with its 4f electrons held in the core, so their moment and levels are left out. Its PAW file is pslibrary's, regenerated with an added f projector that was set by agreement with VASP.", "The gap in r²SCAN is typically 20 to 30% too narrow, by our tests."], "structure": {"cell": {"a": 11.579, "b": 7.734, "c": 7.252}, "sites": [["Dy", "8d", 0.1791, 0.0026, 0.0203], ["Zr", "4c", 0.494, 0.25, 0.0777], ["S", "4c", 0.2083, 0.25, 0.3081], ["S", "4c", 0.3182, 0.25, 0.8303], ["S", "4c", 0.4971, 0.25, 0.4496], ["S", "8d", 0.0952, 0.0368, 0.66]], "relaxed_in": "r²SCAN", "starting_structure": "a calculated one from the Materials Project"}, "values": {"bulk_modulus_GPa": 92.0, "shear_modulus_GPa": 49.2, "young_modulus_GPa": 125, "poisson_ratio": 0.27, "elastically_stable": true, "elastic_constants_GPa": {"C11": 133, "C12": 69.6, "C13": 56.8, "C22": 175, "C23": 59.4, "C33": 155, "C44": 53.1, "C55": 52.7, "C66": 49.8}, "density_g_per_cm3": 5.9, "hydrostatic_bulk_modulus_GPa": 91.3, "bulk_modulus_bounds_GPa": [91.3, 92.7], "shear_modulus_bounds_GPa": [48.8, 49.6], "universal_anisotropy_index": 0.1, "bulk_over_shear_modulus": 1.87, "young_moduli_along_x_y_z_GPa": [96.7, 131, 125], "linear_compressibilities_along_x_y_z_per_TPa": [4.54, 2.63, 3.77], "longitudinal_sound_speed_km_per_s": 5.17, "transverse_sound_speed_km_per_s": 2.89, "mean_sound_speed_km_per_s": 3.21, "debye_temperature_K": 351, "minimum_lattice_thermal_conductivity_W_per_m_K": 0.82}, "ground_state": {"method": "r²SCAN", "program": "our DFT code", "energy_above_hull_meV_per_atom": 0, "magnetic_order_without_4f_moments": "none"}, "run_times": {"this_property": ["Our DFT code, r²SCAN relaxation in a fixed cell for the elastic constants, 7 runs (32 atoms, 36 k-points): from 20 s (2 steps) to 52 s (5 steps) on 16 vCPUs (AMD EPYC), summing to 4.6 min."]}}